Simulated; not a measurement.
{"formula": "RhSbO4", "space_group": "I4_1md", "property": "piezoelectric response", "method": {"name": "r²SCAN, from the Berry phases and stresses of strained cells, the Born charges and the vibrations at Γ, at 0 K", "program": "dft", "known_error": "In our tests of r²SCAN on three crystals like wurtzite, d₃₃ was 2 to 20% from the measured one, and a soft crystal's coefficients, or those whose electrons' and atoms' parts largely cancel, can be much further off."}, "notes": ["The coefficients are the independent ones of one domain, in Voigt's notation, with x along a and y in the plane of a and b. e is for a held strain, and d for a free crystal. Both change sign in the inverted crystal.", "The values leave out spin–orbit coupling."], "caution": "The crystal's structure or ground state is in some doubt; see the notes after the results.", "structure": {"cell": {"a": 6.553, "c": 6.245}, "sites": [["Rh", "4a", 0, 0, 0], ["Sb", "4a", 0, 0, 0.4926], ["O", "8b", 0, 0.192, 0.7406], ["O", "8b", 0, 0.1924, 0.2511]], "relaxed_in": "r²SCAN", "starting_structure": "a calculated one from the Materials Project"}, "values": {"largest_longitudinal_e_C_per_m2": null, "largest_longitudinal_d_pC_per_N": null, "largest_shear_d_pC_per_N": null, "size_of_hydrostatic_d_pC_per_N": null, "largest_longitudinal_g_mV_m_per_N": null, "largest_thickness_coupling_k2_percent": null, "largest_shear_thickness_coupling_k2_percent": null, "largest_clamped_film_e31f_C_per_m2": null, "largest_harvesting_figure_GPa": null, "e_C_per_m2": null, "d_pC_per_N": null}, "ground_state": {"method": "r²SCAN", "program": "dft", "energy_above_hull_meV_per_atom": 0, "magnetic_order": "none"}, "notes_on_the_results": {"notes": ["No reliable coefficients were found. With the atoms free, the lowest eigenvalue of the elastic constants, which counts a shear's constant twice, is −50.2 GPa. That rests on the vibration at 46 cm⁻¹, a small error in which would change it greatly, so the calculation can't tell whether the crystal is mechanically stable. The lowest eigenvalue belongs to the strain ε₆, with x along a and y in the plane of a and b. What the strained cells gave in r²SCAN follows. Those numbers are for a cell that is held in this shape, and don't count as results. Elastic constants, with the atoms free and no field: C₁₁ = 470, C₁₂ = 15.3, C₁₃ = 151, C₃₃ = 516, C₄₄ = 106 and C₆₆ = −25.1 GPa. Piezoelectric stress coefficients, with x along a and y in the plane of a and b: e₁₅ = −0.17, e₃₁ = −0.04 and e₃₃ = 0.07 C/m².", "The remaining notes are on the crystal's structure and ground state.", "An estimate puts this formula's other structure higher. It rests on a stored DFT result in the DFT code's r²SCAN+D4, shifted by a fit to the scale of the DFT code's r²SCAN. Only the shift depends on a structure that a learned potential relaxed.", "In our tests on compounds of Rh, Ir, Pd, Pt or Au with oxygen or a halogen, so narrow a gap in r²SCAN was typically 45 to 65% narrower than HSE06's, which may itself be too wide."]}, "run_times": {"this_property": ["r²SCAN DFPT Γ-point phonons, permittivity and Born charges with their ground state (12 atoms, 192 k-points, further k-points of its own for the field's response): 43 s on 16 vCPUs (AMD EPYC).", "r²SCAN single point with Berry-phase polarisation, 3 runs (12 atoms, 8×8×8 k-mesh): 20 to 25 s each on 4 vCPUs (AMD EPYC), summing to 70 s.", "r²SCAN single point with Berry-phase polarisation, 2 runs (12 atoms, 8×8×8 k-mesh): 14 to 16 s each on 16 vCPUs (AMD EPYC).", "Together these used 24 vCPU-minutes."]}}